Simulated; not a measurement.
{"formula": "Ag2Zr(SeO3)2F2", "space_group": "Cmce", "property": "surface energy and band edges", "of": {"face": "(0 2 1)", "terminations": ["O (out of SeO3), with O at 0.78 Å, Ag2Se2 (out of Ag2Se4) at 1.09 Å, 2 O at 2.02 Å, SeO2 (out of SeO3) at 2.19 Å and O at 2.35 Å beneath it as cut", "O (out of SeO3), with O at 0.78 Å, 2 Se (out of Ag2Se4) at 1.09 Å, 2 O at 2.01 Å, SeO2 (out of SeO3) at 2.20 Å and O at 2.35 Å beneath it as cut"]}, "method": {"name": "r²SCAN on a slab", "program": "dft"}, "notes": ["The cut isn't flat, but goes round some atoms.", "The cut breaks 11.2 Ag–O (2.35 to 2.66 Å) bonds per nm², for the two new faces together.", "The slab's two sides differ, so its energy and stress are their means, and any pair of numbers is in the order of the terminations.", "The slab is bare and stoichiometric. A learned potential (PET-OMat) chose its cut.", "The remaining notes are on the crystal's structure and ground state.", "r²SCAN puts Cu's and Ag's filled d levels too high, so such a compound's gap is typically 0.8 to 1.5 eV too narrow, and can close."], "caution": "Some of these results are doubtful; see the notes after them.", "values": {"mean_surface_energy_J_per_m2": null, "ionisation_energy_eV": null, "electron_affinity_eV": null}, "structure": {"cell": {"a": 7.404, "b": 31.432, "c": 6.29}, "sites": [["Ag", "8d", 0.2204, 0, 0], ["Ag", "8e", 0.25, 0.2328, 0.25], ["Zr", "8e", 0.25, 0.1193, 0.25], ["Se", "8f", 0, 0.0756, 0.6623], ["Se", "8f", 0, 0.182, 0.8721], ["O", "8f", 0, 0.0243, 0.7364], ["O", "8f", 0, 0.2353, 0.9161], ["O", "16g", 0.183, 0.0741, 0.491], ["O", "16g", 0.1823, 0.1685, 0.0259], ["F", "8f", 0, 0.0933, 0.1215], ["F", "8f", 0, 0.1453, 0.3869]], "relaxed_in": "r²SCAN", "starting_structure": "a measured one from the Crystallography Open Database", "slab": {"atoms": 156, "thickness_A": 17.5, "surface_cell": {"a": 7.4, "b": 17.33, "gamma": 77.7}}}, "ground_state": {"method": "r²SCAN", "program": "dft", "energy_above_hull_meV_per_atom": 0, "magnetic_order": "none"}, "notes_on_the_results": {"notes": ["As cut, the slab has an electric field inside, from a polar cut or from charge that passes between its sides, and it wasn't relaxed. Another termination of this face needn't have one. Such a field tilts a slab's levels, and makes its energy depend on its thickness. So its figures are unreliable, and none is given as a value."], "on_the_method": {"known_error": "None applies, since it gives no value."}}, "run_times": {"this_property": ["The learned potential PET-OMat, first guess at the structure, which DFT may not use (52 atoms): 18 s on 4 vCPUs (AMD EPYC).", "The learned potential PET-OMat, screening and relaxations of candidate slabs, 6 runs: from 10 s (at most 128 atoms) to 25 min (at most 200 atoms, 8 faces) on 16 vCPUs (AMD EPYC), summing to 59 min.", "r²SCAN relaxation in a fixed cell, 6 runs (cell with vacuum): from 16 s (52 atoms, 9 k-points, 7 steps) to 6.5 min (156 atoms, 6 k-points, 8 steps) on 16 vCPUs, summing to 19 min.", "r²SCAN single point, 22 runs: from 17 s (52 atoms, 36 k-points) to 31 min (156 atoms, 32 k-points, cell with vacuum) on 16 vCPUs, summing to 2.0 h.", "r²SCAN single point (52 atoms, 4 k-points, cell with vacuum): 50 s on 4 vCPUs (Intel Xeon).", "r²SCAN single point, 2 runs (260 atoms, 24 k-points, cell with vacuum): 39 to 43 min each on 32 vCPUs (Intel Xeon).", "r²SCAN single point with band energies, 3 runs (cell with vacuum): from 59 s (104 atoms, 12 k-points, bands at 16 k-points) to 18 min (260 atoms, 6 k-points, bands at 14 k-points) on 16 vCPUs, summing to 30 min.", "r²SCAN single point with band energies (52 atoms, 12 k-points, bands at 1 k-point): 43 s on 4 vCPUs (Intel Xeon).", "HSE06 single point (52 atoms, 12 k-points): 47 s on 32 vCPUs (Intel Xeon).", "HSE06 single point, 3 runs (cell with vacuum): from 96 s (52 atoms, 4 k-points) to 12 min (156 atoms, 2 k-points) on 16 vCPUs (Intel Xeon), summing to 25 min.", "Together these used 111 vCPU-hours.", "These runs were for 7 cuts of its faces together."]}}